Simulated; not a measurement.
{"formula": "MnTiO3", "space_group": "C2/m", "property": "Bader charges", "method": {"name": "r²SCAN+U (U = 1.7 eV on Mn and 1.4 eV on Ti), with Bader's analysis of the density", "program": "our DFT code", "known_error": "In our tests on over 100 crystals, our DFT code's and VASP's mean charges of an element differed by 0.01 e in the median, and by about 0.3 e at most, in perchlorates, where our DFT code's match a calculation with all the electrons."}, "notes": ["A Bader charge is not an oxidation state: in a salt it's usually smaller, and in an alloy it also counts how the atoms share the space.", "Our own script averages the atoms' charges, and gives any maximum of the density on a bond between two like atoms of a non-metal or metalloid to those atoms.", "The remaining notes are on the crystal's structure and ground state.", "In our tests on oxides of divalent Mn or Ni, the gap in r²SCAN with a U was mostly too narrow, by up to 1.8 eV.", "r²SCAN+U can choose the wrong magnetic order, or give one to a crystal that really has none."], "caution": "The crystal's structure or ground state is in some doubt; see the notes after the results.", "values": {"mean_charges_e": {"Mn": 1.55, "Ti": 2.32, "O": -1.29}, "mean_basin_volumes_Å3": {"Mn": 11.2, "Ti": 7.4, "O": 13.4}}, "structure": {"cell": {"a": 11.527, "b": 3.377, "c": 6.071, "beta": 97.27}, "sites": [["Mn", "4i", 0.1387, 0, 0.3697], ["Ti", "4i", 0.3827, 0, 0.1197], ["O", "4i", 0.1611, 0, 0.9952], ["O", "4i", 0.3247, 0, 0.3877], ["O", "4i", 0.4616, 0, 0.7814]], "relaxed_in": "r²SCAN+U (U = 1.7 eV on Mn and 1.4 eV on Ti)", "starting_structure": "a calculated one from the Alexandria database"}, "ground_state": {"method": "r²SCAN+U", "program": "our DFT code", "energy_above_hull_meV_per_atom": 78, "magnetic_order": "antiferromagnetic"}, "notes_on_the_results": {"notes": ["The remaining notes are on the crystal's structure and ground state.", "The crystal lies 78 meV per atom above another structure of this formula, a measured one (COD 9007384) in space group R-3."]}, "run_times": {"this_property": ["Our DFT code, r²SCAN+U single point with Bader charges (20 atoms, 192 k-points, spin-polarised): 25 s on 16 vCPUs (AMD EPYC)."]}}